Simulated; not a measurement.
{"formula": "Y6InTe5", "space_group": "C2/m", "property": "plasma frequency and Fermi velocity", "method": {"name": "r²SCAN+rVV10", "program": "The DFT code and BoltzTraP2 26.3.1", "known_error": "In our tests on 28 metals, its plasma frequencies missed the measured ones by 13% in the median and were mostly too high, most of all in the magnets Fe and FeSn, at 1.7 and 2.6 times the measured."}, "notes": ["BoltzTraP2 interpolated the bands from 1241 irreducible k-points. The sums over the Fermi surface are at 300 K, without spin–orbit coupling. The plasma frequency is Drude's, unscreened. All electrons are taken to have one mean free path λ, which isn't calculated. Correlations that make electrons heavier are left out."], "structure": {"cell": {"a": 7.556, "b": 13.058, "c": 7.544, "beta": 109.43}, "sites": [["Y", "4i", 0.2387, 0, 0.7546], ["Y", "8j", 0.2409, 0.161, 0.2418], ["In", "2a", 0, 0, 0], ["Te", "2d", 0, 0.5, 0.5], ["Te", "4g", 0, 0.3346, 0], ["Te", "4h", 0, 0.1717, 0.5]], "relaxed_in": "r²SCAN+rVV10", "starting_structure": "a calculated one from the Alexandria database"}, "values": {"plasma_frequency_eV": 3.87, "rms_fermi_velocity_1e5_m_per_s": 6.45, "resistivity_times_mean_free_path_1e-16_ohm_m2": 21.8, "lowest_plasma_frequency_eV": 3.79, "highest_plasma_frequency_eV": 3.96, "resistivity_times_mean_free_path_along_best_axis_1e-16_ohm_m2": 21.3, "resistivity_times_mean_free_path_along_worst_axis_1e-16_ohm_m2": 22.8}, "ground_state": {"method": "r²SCAN+rVV10", "program": "dft", "energy_above_hull_meV_per_atom": 0, "magnetic_order": "none"}, "notes_on_the_results": {"notes": ["The plasma frequency is 3.96 eV at 10° from the normal to the ab plane, 3.85 along b and 3.79 at 10° from a, with a root mean square of 3.87. On their own k-mesh, these sums have 0.40 states per eV and atom at the Fermi level.", "The resistivity times λ is 21.3 × 10⁻¹⁶ Ω m² at 13° from the normal to the ab plane, 21.5 along b and 22.8 at 13° from a, with a harmonic mean of 21.8."]}, "run_times": {"this_property": ["r²SCAN+rVV10 single point with band energies, 7 runs (12 atoms, 135 k-points): from 14 s (bands at 68 k-points) to 65 s (bands at 1,241 k-points) on 16 vCPUs, summing to 4.2 min.", "BoltzTraP2, band interpolation and Boltzmann transport, 4 runs (12 atoms, 5 bands): from 4 s (68 irreducible k-points) to 8 s (1,241 irreducible k-points) on 4 vCPUs (AMD EPYC), summing to 23 s.", "Together these used 68 vCPU-minutes."]}}